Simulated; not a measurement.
{"formula": "SmOs2Si2", "space_group": "I4/mmm", "property": "Bader charges", "method": {"name": "r²SCAN, with Bader's analysis of the density", "program": "our DFT code", "known_error": "In our tests on ten compounds of lanthanides with 4f in the core, our DFT code's charge on the lanthanide was 0.03 to 0.08 e higher than VASP's, and no other element's differed by more."}, "notes": ["A Bader charge is not an oxidation state: in a salt it's usually smaller, and in an alloy it also counts how the atoms share the space.", "Our own script averages the atoms' charges, and gives any maximum of the density on a bond between two like atoms of a non-metal or metalloid to those atoms.", "Electrons between the atoms, as in an electride, count as an atom's unless the density has a maximum there.", "The values leave out spin–orbit coupling.", "The remaining notes are on the crystal's structure and ground state.", "Sm is calculated as trivalent, with its 4f electrons held in the core, so their moment and levels are left out. Its PAW file is pslibrary's, regenerated with an added f projector that was set by agreement with VASP.", "The ground state's values with spin–orbit coupling are our DFT code's without it, plus the changes that VASP finds in r²SCAN, since our DFT code can't add it with our PAW files that hold 4f electrons in the core."], "structure": {"cell": {"a": 4.184, "c": 9.742}, "sites": [["Sm", "2a", 0, 0, 0], ["Os", "4d", 0, 0.5, 0.25], ["Si", "4e", 0, 0, 0.3681]], "relaxed_in": "r²SCAN", "starting_structure": "a calculated one from the Materials Project"}, "values": {"mean_charges_e": {"Sm": 1.67, "Os": -1.48, "Si": 0.65}, "mean_basin_volumes_Å3": {"Sm": 17.1, "Os": 21.6, "Si": 12.5}}, "ground_state": {"method": "r²SCAN", "program": "our DFT code", "energy_above_hull_meV_per_atom": 0, "magnetic_order_without_4f_moments": "none"}, "run_times": {"this_property": ["Our DFT code, r²SCAN single point with Bader charges (5 atoms, 1,125 k-points): 34 s on 4 vCPUs (AMD EPYC)."]}}